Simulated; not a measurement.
{"material": "amorphous Si₃₉Ge₂₈S₃₃", "family": "selector and phase-change alloys", "design": {"base": "Si", "second": "Ge", "second_percent": 28, "third": "S", "third_percent": 33, "fourth": null, "fourth_percent": 0}, "nominal_atomic_percent": {"Ge": 28.0, "S": 33.0, "Si": 39.0}, "method": "One cell of this glass, which learned potentials quenched from the melt and DFT then relaxed. One cell's values scatter about the glass's. The melts were cooled under a load, which was chosen to bring six trial glasses near their measured densities. So fast a quench leaves more disorder than a real glass has, and the composition may really crystallise or unmix. VASP then calculated the cells in r²SCAN+rVV10 at one k-point, without spin. A cell counts as relaxed if no force is over 0.15 eV/Å. A learned potential proposes how the ions follow a strain or a field, and directions in which it slides are pinned. That can leave one cell's modulus a fifth too high. The moduli are Voigt's averages, an upper bound. Neighbours are counted within 0.4 Å of the sum of their covalent radii but not across four-membered rings, and their means are over the atoms. The mean bond length averages each kind of bond's median. The formation energy is from the elements' crystals and molecules, whose runs had their own cutoff and k-meshes, with no correction. The electrons' responses are plain r²SCAN's. The spectrum is of independent electrons on a finer mesh, with the empty bands raised by HSE06's shift. Tauc's line is fitted where α is 100,000 to 400,000 per cm. The index is at 1550 nm, from that spectrum alone. The index leaves out the defects' absorption, below the Tauc gap or under 0.25 eV in r²SCAN. A nearly gapless cell's index can be a fifth from the others'.", "check_against_measurements": {"summary": "Against measurements on chalcogenide films and glasses, this method's mean error, and its root-mean-square error in a change, were: density 3% low and 4% (32 cases, and 1 with no value); Young's modulus 14% low and 20% (32 cases); index 7% high and 11% (18 cases); dielectric constant κ 4% high and 24% (8 cases, and 2 with no value); Tauc gap 22% low and 29% (27 cases). Over amorphous materials of all sorts, they were 1% high and 2% for 50 bond lengths, and 1% high and 13% for 53 coordination numbers. Between like materials the Tauc gap did no better than predicting no change. There were too few cases to judge dielectric constant κ. No formation energy or thermal conductivity was compared.", "properties": {"density": {"bar": "met", "least_change_taken_as_resolved": "10%"}, "Young's modulus": {"bar": "missed, with an error in a change of 20%, against a bar of 13% and 44% for predicting no change", "least_change_taken_as_resolved": "22%"}, "refractive index": {"bar": "missed, with an error in a change of 11%, against a bar of 3.5% and 22% for predicting no change", "least_change_taken_as_resolved": "13%"}, "mean bond length": {"bar": "missed, with an error in a change of 2.7% among films, against a bar of 2% and 22% for predicting no change", "least_change_taken_as_resolved": "4%"}, "mean coordination number": {"bar": "missed, with an error in a change of 13% (15% among films), against a bar of 10% and 69% for predicting no change", "least_change_taken_as_resolved": "17%"}}, "failed": {"Tauc gap, between like materials": "an error in a change of 29%, against a bar of 9% and 24% for predicting no change"}}, "atoms_in_the_cell": {"Ge": 28, "S": 33, "Si": 39}, "density_g_per_cm3": 3.122, "youngs_modulus_gpa": 69.199, "mean_coordination": 3.34, "mean_bond_length_angstrom": 2.327, "formation_energy_ev_per_atom": -0.129, "bulk_modulus_gpa": 45.979, "shear_modulus_gpa": 27.698, "failures": [], "structure_from_the_learned_potential": {"cubic_cell_side_angstrom": 13.037, "positions_angstrom": {"Ge": [[6.099, 0.725, 12.094], [3.464, 2.431, 7.937], [12.238, 5.519, 3.855], [1.201, 11.234, 0.347], [8.882, 6.74, 5.227], [9.642, 4.666, 6.259], [12.077, 5.371, 6.346], [6.115, 11.382, 11.246], [7.722, 3.419, 2.748], [11.216, 3.879, 2.358], [11.611, 6.29, 9.147], [0.381, 7.483, 6.704], [6.94, 3.941, 9.743], [7.941, 11.606, 9.66], [2.608, 3.658, 6.002], [6.201, 1.925, 1.325], [2.576, 0.277, 1.289], [2.5, 9.4, 12.202], [2.482, 12.497, 10.493], [2.299, 5.477, 11.956], [7.45, 11.879, 2.133], [8.418, 0.826, 8.865], [9.674, 3.224, 4.209], [3.674, 5.766, 6.541], [1.418, 10.842, 7.024], [0.234, 11.612, 11.098], [3.666, 3.437, 11.767], [3.544, 1.0, 12.128]], "S": [[3.773, 4.706, 1.973], [4.967, 12.131, 7.942], [11.437, 10.125, 8.438], [7.403, 0.576, 5.041], [11.209, 0.184, 2.861], [1.087, 2.017, 1.518], [0.084, 10.689, 5.131], [9.95, 8.815, 5.902], [1.516, 5.774, 3.573], [4.337, 11.455, 4.541], [5.225, 11.155, 1.467], [12.949, 2.106, 4.929], [7.509, 5.754, 11.003], [4.792, 7.422, 9.805], [7.774, 9.991, 8.09], [8.268, 9.799, 0.756], [2.78, 8.684, 3.772], [11.843, 7.917, 11.16], [5.92, 3.838, 4.431], [9.676, 11.391, 11.101], [4.459, 9.047, 6.904], [11.047, 1.36, 12.732], [5.86, 7.802, 2.607], [1.67, 5.937, 9.794], [10.77, 3.857, 9.838], [0.695, 12.983, 7.387], [7.758, 10.493, 3.999], [6.795, 7.243, 5.833], [10.474, 12.884, 6.224], [9.442, 7.113, 8.858], [12.467, 10.301, 1.443], [0.323, 4.972, 12.892], [0.544, 2.064, 10.151]], "Si": [[11.478, 7.702, 3.294], [12.002, 6.627, 12.933], [3.642, 5.836, 8.943], [1.305, 8.872, 8.525], [6.21, 9.917, 0.04], [6.017, 5.289, 6.127], [3.87, 3.356, 3.687], [11.263, 11.875, 9.759], [9.988, 3.031, 11.859], [12.125, 2.506, 8.666], [10.716, 0.623, 8.261], [7.221, 1.653, 6.966], [0.591, 9.242, 10.735], [7.718, 8.884, 2.671], [9.211, 7.172, 2.93], [8.339, 5.461, 1.511], [12.784, 8.2, 1.514], [4.379, 1.259, 2.787], [5.224, 0.363, 4.773], [12.026, 1.771, 1.618], [3.801, 11.02, 6.52], [3.899, 10.627, 10.562], [12.104, 8.837, 5.271], [7.897, 2.068, 10.871], [0.211, 3.364, 6.649], [3.17, 7.388, 0.238], [10.986, 1.282, 4.711], [2.253, 7.148, 5.193], [10.276, 4.911, 0.366], [1.869, 0.954, 8.854], [3.633, 8.972, 8.89], [5.485, 7.695, 0.478], [5.181, 3.949, 0.475], [7.569, 3.98, 7.382], [4.541, 3.803, 9.592], [1.882, 7.515, 2.203], [5.007, 1.015, 6.996], [9.643, 9.049, 8.057], [6.636, 5.732, 12.973]]}}, "structure_relaxed_by_dft": {"cubic_cell_side_angstrom": 13.059, "positions_angstrom": {"Ge": [[6.149, 0.683, 12.149], [3.455, 2.496, 7.999], [12.192, 5.506, 3.866], [1.25, 11.293, 0.371], [8.839, 6.721, 5.239], [9.47, 4.5, 6.061], [11.833, 5.116, 6.303], [6.121, 11.409, 11.227], [7.583, 3.541, 2.668], [11.239, 3.907, 2.287], [11.981, 6.217, 8.571], [0.325, 7.636, 6.96], [6.996, 3.964, 9.787], [7.954, 11.584, 9.658], [2.517, 3.682, 6.067], [6.385, 1.864, 1.329], [2.648, 0.333, 1.27], [2.518, 9.452, 12.259], [2.501, 12.538, 10.537], [2.339, 5.486, 12.08], [7.506, 11.896, 1.932], [8.427, 0.812, 8.869], [9.582, 3.116, 4.003], [3.578, 5.813, 6.668], [1.416, 10.965, 7.016], [0.243, 11.646, 11.135], [3.747, 3.46, 11.854], [3.624, 1.024, 12.138]], "S": [[3.746, 4.67, 2.004], [4.941, 12.185, 7.927], [11.447, 10.17, 8.47], [7.415, 0.597, 5.094], [11.196, 0.178, 2.773], [1.089, 2.028, 1.474], [0.031, 10.758, 5.164], [9.903, 8.894, 5.903], [1.469, 5.793, 3.688], [4.362, 11.495, 4.527], [5.227, 11.121, 1.391], [13.024, 1.944, 4.857], [7.565, 5.81, 11.012], [4.797, 7.469, 9.857], [7.782, 9.761, 8.344], [8.269, 9.726, 0.663], [2.706, 8.69, 3.956], [11.937, 7.932, 11.149], [5.815, 3.827, 4.63], [9.682, 11.48, 11.144], [4.482, 9.097, 6.924], [11.085, 1.345, 12.694], [5.88, 7.799, 2.584], [1.675, 5.952, 9.931], [10.794, 3.81, 9.859], [0.705, 0.032, 7.404], [7.793, 10.585, 3.874], [6.722, 7.227, 5.774], [10.479, 12.916, 6.197], [9.718, 7.002, 8.702], [12.612, 10.336, 1.563], [0.352, 4.967, 12.953], [0.547, 2.084, 10.194]], "Si": [[11.51, 7.721, 3.351], [12.125, 6.677, 12.91], [3.616, 5.874, 9.054], [1.375, 9.087, 8.584], [6.198, 9.882, 13.02], [5.913, 5.307, 6.235], [3.866, 3.373, 3.751], [11.263, 11.913, 9.792], [10.029, 3.023, 11.811], [12.129, 2.474, 8.714], [10.734, 0.613, 8.24], [7.182, 1.663, 7.004], [0.592, 9.261, 10.804], [7.733, 8.916, 2.624], [9.241, 7.224, 2.957], [8.445, 5.527, 1.464], [12.825, 8.217, 1.556], [4.457, 1.296, 2.769], [5.237, 0.385, 4.782], [12.046, 1.775, 1.551], [3.794, 11.061, 6.498], [3.928, 10.662, 10.595], [12.09, 8.881, 5.371], [7.891, 2.044, 10.912], [0.1, 3.235, 6.58], [3.159, 7.426, 0.324], [11.014, 1.26, 4.642], [2.111, 7.166, 5.362], [10.348, 4.972, 0.279], [1.882, 0.987, 8.9], [3.685, 9.044, 8.918], [5.479, 7.674, 0.457], [5.284, 3.924, 0.575], [7.524, 3.99, 7.403], [4.59, 3.844, 9.647], [1.876, 7.544, 2.329], [4.964, 1.055, 7.0], [9.713, 8.976, 8.088], [6.692, 5.745, 12.986]]}}, "run_times": ["melt and quench on a learned NEP in LAMMPS, and an anneal on PET-MAD-S 1.6, 6 runs (100 atoms): 884 to 1,025 s each on 4 vCPUs (Intel Xeon).", "r²SCAN+rVV10 relaxation in VASP, 6 runs (100 atoms): 237 to 797 s each on 16 vCPUs (AMD EPYC, Intel Xeon).", "r²SCAN response to a field in VASP, 4 runs (100 atoms): 1,117 to 2,822 s each on 16 vCPUs (AMD EPYC, Intel Xeon).", "r²SCAN+rVV10 force constants in VASP, 4 runs (100 atoms): 296 to 639 s each on 16 vCPUs (AMD EPYC, Intel Xeon).", "r²SCAN+rVV10 elastic constants in VASP, 6 runs (100 atoms): 574 to 985 s each on 16 vCPUs (AMD EPYC, Intel Xeon).", "HSE06 levels in VASP, 4 runs (100 atoms): 82 to 243 s each on 16 vCPUs (AMD EPYC, Intel Xeon).", "r²SCAN optical spectrum in VASP, 4 runs (100 atoms): 415 to 759 s each on 16 vCPUs (AMD EPYC, Intel Xeon)."]}